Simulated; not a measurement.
{"formula": "Y2Co2In2C", "space_group": "C2/m", "property": "magnetic ordering temperature, exchange couplings and magnons", "method": {"name": "r²SCAN linear response, with a classical Monte Carlo", "program": "The DFT code and UppASD 6.0.2"}, "notes": ["The spins are turned slightly, with all the electrons free to relax, and the energy is mapped on E = −Σ J e·e over pairs of unit vectors, so a positive J favours parallel spins.", "The model leaves out anisotropy, which can hold a collinear order against a small gain.", "The Curie–Weiss temperature is much rougher than an ordering temperature, and can have the wrong sign where couplings compete.", "A coupling's neighbours are the number of such pairs that an atom of its first site has, on average.", "The remaining notes are on the crystal's structure and ground state.", "r²SCAN puts the magnetic metals Cr, Fe and Co too low in energy beside many of their compounds, so one that has been made can seem unstable, most of all where that element is among its competing phases.", "r²SCAN can give a metal moments that are too large, or that the real one lacks, and can choose the wrong order."], "caution": "Some of these results are doubtful; see the notes after them.", "structure": {"cell": {"a": 11.47, "b": 3.984, "c": 7.389, "beta": 128.19}, "sites": [["Y", "4i", 0.4542, 0, 0.7369], ["Co", "4i", 0.1769, 0, 0.0679], ["In", "4i", 0.1609, 0, 0.6977], ["C", "2a", 0, 0, 0]], "relaxed_in": "r²SCAN", "starting_structure": "a calculated one from the Alexandria database"}, "values": {"neel_temperature_K": null, "mean_field_temperature_K": null, "curie_weiss_temperature_K": -440, "model_keeps_the_order": false, "magnon_bandwidth_meV": null, "mean_spins_with_what_they_induce_μB": {"Co": 1.02}, "chief_couplings": [{"pair": "Co–Co", "distance_Å": 3.14, "neighbours": 1, "spins": "opposed", "J_meV": -22.4}, {"pair": "Co–Co", "distance_Å": 3.14, "neighbours": 1, "spins": "parallel", "J_meV": 8.6}, {"pair": "Co–Co", "distance_Å": 3.53, "neighbours": 1, "spins": "opposed", "J_meV": -74.3}, {"pair": "Co–Co", "distance_Å": 3.98, "neighbours": 2, "spins": "opposed", "J_meV": -11.1}, {"pair": "Co–Co", "distance_Å": 5.32, "neighbours": 1, "spins": "parallel", "J_meV": 5.2}, {"pair": "Co–Co", "distance_Å": 5.32, "neighbours": 1, "spins": "parallel", "J_meV": 2.4}, {"pair": "Co–Co", "distance_Å": 6.07, "neighbours": 4, "spins": "half opposed", "J_meV": -2.3}, {"pair": "Co–Co", "distance_Å": 6.1, "neighbours": 1, "spins": "parallel", "J_meV": 3.2}]}, "ground_state": {"method": "r²SCAN", "program": "dft", "energy_above_hull_meV_per_atom": 114, "magnetic_order": "antiferromagnetic"}, "notes_on_the_results": {"notes": ["The state that began with all its spins parallel has lost its moments, and lies 43 meV per spin above this order in r²SCAN, which is far less than parallel spins do in the model. So its spins don't follow the model, and none of these values can be relied on.", "In this calculation it is a metal.", "All of one atom's couplings add up to: Co +145 meV. In such a sum each counts as positive where it favours this order. The model fades them out between 12 and 24 Å, and each sum is of the faded ones, though the chief couplings are given whole. Pairs that the crystal's symmetry relates have different couplings in this order, which no Heisenberg model on a rigid lattice would give. One cause may be that the order strains the cell, so that the pairs' lengths differ from those listed by up to 0.06 Å. The couplings are therefore averaged for all but the magnons, and then add up to: Co +107 meV. In the model, parallel spins lie 110 meV per spin above this order, with the structure held.", "Cooled in UppASD, the model ends in a spiral or canted state, 0.70 meV per spin below this order. That gain is 1.3% of the cooled state's energy. In that state the Co–Co pairs at 3.14 Å that are opposed in this order have a mean cosine of 0.00, and the Co–Co pairs at 3.14 Å that are parallel in this order have a mean cosine of 0.00.", "In a classical Monte Carlo (UppASD) the cooled state orders at 89 K, against 418 K in mean field. Since that state isn't the collinear order that was calculated, neither of its temperatures is given as a value. Couplings from small turns may not hold so far from the calculated order, so they suggest only that turning some spins would lower it. In one direction the order has next to no stiffness, so the Monte Carlo's figure depends much on the shape of the sample that was simulated, and isn't given as a value.", "The response is on a k-mesh of 378 points, with a smearing of 0.1 eV.", "A metal's distant couplings converge slowly. In our test on 142 metals of up to 16 atoms, by the force theorem, a k-mesh 1.5 times as fine, with the couplings faded out by 36 Å, changed the mean-field temperature by a median 1%. It changed those stiffnesses and magnon speeds that we would give as values by a median 3%, and one in ten by over 14%, and it reversed the order's stability against small turns in 9 of the metals.", "The remaining notes are on the crystal's structure and ground state.", "In its magnetic order, a distortion strains the crystal by up to 0.5% and shifts atoms by up to 0.03 Å, which is averaged out in the structure that is given."]}, "run_times": {"this_property": ["r²SCAN single point (14 atoms, 60 k-points, spin-polarised, light settings): 8 s on 16 vCPUs (AMD EPYC).", "r²SCAN single point with exchange couplings (14 atoms, 378 k-points, spin-polarised): 13 min on 16 vCPUs (Intel Xeon).", "UppASD, classical Heisenberg Monte Carlo temperature scan with the model's ground state and spin waves (4 spins and 1,736 couplings per cell, supercells of some thousands of spins): 8.8 min on 2 vCPUs (AMD EPYC).", "Together these used 3.9 vCPU-hours."]}}